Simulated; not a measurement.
{"formula": "W3Al", "space_group": "Cmmm", "property": "Bader charges", "method": {"name": "r²SCAN, with Bader's analysis of the density", "program": "our DFT code", "known_error": "In our tests on over 100 crystals, our DFT code's and VASP's mean charges of an element differed by 0.01 e in the median, and by about 0.3 e at most, in perchlorates, where our DFT code's match a calculation with all the electrons."}, "notes": ["Sites are numbered by element in the order of the structure's list, and are given only where an element's atoms differ by 0.05 e or more.", "A Bader charge is not an oxidation state: in a salt it's usually smaller, and in an alloy it also counts how the atoms share the space.", "Our own script averages the atoms' charges, and gives any maximum of the density on a bond between two like atoms of a non-metal or metalloid to those atoms.", "Electrons between the atoms, as in an electride, count as an atom's unless the density has a maximum there.", "The values leave out spin–orbit coupling."], "caution": "The crystal's structure or ground state is in some doubt; see the notes after the results.", "structure": {"cell": {"a": 3.194, "b": 4.468, "c": 8.738}, "sites": [["W", "2a", 0, 0, 0], ["W", "4l", 0, 0.5, 0.2532], ["Al", "2d", 0, 0, 0.5]], "relaxed_in": "r²SCAN", "starting_structure": "a calculated one from the Alexandria database"}, "values": {"mean_charges_e": {"W": -0.41, "Al": 1.23}, "charges_of_unlike_sites_e": {"W1": 0.08, "W2": -0.66}, "mean_basin_volumes_Å3": {"W": 17.8, "Al": 8.8}}, "ground_state": {"method": "r²SCAN", "program": "our DFT code", "energy_above_hull_meV_per_atom": 83, "magnetic_order": "none"}, "notes_on_the_results": {"notes": ["The remaining notes are on the crystal's structure and ground state.", "The crystal lies 83 meV per atom above another structure of this formula, one built by analogy with a form of Mo₃Al, in space group Pm-3n."]}, "run_times": {"this_property": ["Our DFT code, r²SCAN single point with Bader charges (4 atoms, 3,456 k-points): 41 s on 4 vCPUs (Intel Xeon)."]}}